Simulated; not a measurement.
{"subject": "A step of wet etching: the Si–Si bond of SiH(NH₂)₂–SiH₃, attacked in water by peracetic acid, as an oxidant, with 3 further water molecules", "context": "The cluster is a free molecule that stands for one site of silicon-rich nitride, with no lattice to hold it. The etchant is met in mixtures of HF, H₂O₂ and acetic acid. Clusters and etchants are crossed systematically, so this needn't be a workable etch, and one step's rate isn't a film's etch rate.", "cluster_smiles": "N[SiH:1](N)[SiH3:2]", "etchant_smiles": "[OH:3][O:4]C(C)=O", "numbered_atoms": "1 is the centre, 2 leaves it, and 3 or an atom like it attacks, and parts from 4. Protons on N, O, S and halogens are free to move, so the names are of the starting forms.", "total_charge": 0, "method": {"search": "A learned potential (OrbMol-v2), with a correction for the solvent that we fitted to DFT, searched at random for the complexes, intermediates and saddles, with protons passing directly or by way of the other molecules. It kept only paths on which the named etchant breaks the named bond, though a water may bind the centre too, and which leave the cluster's other bonds whole. So an attack by another of the molecules, on another bond or on a capping group may be faster. Most of that search ran on a quicker network that we taught to copy the potential, which then refined the lowest. All structures are closed shells, so no path by way of radicals, or of the solid's own electrons and holes, was searched.", "structures_and_vibrations": "B3LYP-D4 in PySCF, in a C-PCM continuum of water with SMD's radii (but at least 2 Å for metals), then converged the lowest candidates, followed each saddle downhill to both its ends by relaxations in short steps, and gave the vibrations, by differences of its forces. Its basis is def2-SVP on H to F, and def2-TZVP on heavier atoms without the main groups' f functions, with diffuse functions on N, chalcogens and halogens. Every structure, vibration and energy here is from DFT or beyond. ", "energies": "Final energies are single points by PySCF, in the def2-TZVPD basis with density fitting, in SMD's continuum of water at 25 °C, with SMD18's radii for Br and I and at least 2 Å for each metal. Elements past Kr have def2's scalar-relativistic core potentials, and there is no other relativity, no spin–orbit coupling and no counterpoise correction. The second continuum is C-PCM, with 1.2 times the van der Waals radii (1.32 Å for H, and at least 2.4 Å for metals) and no surface tensions. The values in a vacuum are on the same structures. There most ions with two or more negative charges don't bind their last electrons, which only the basis holds in. CCSD(T) is a composite estimate of its basis limit in a vacuum, with ωB97M-V's solvation energy added: Hartree–Fock in quadruple zeta, MP2's correlation extrapolated from triple and quadruple zeta (both by PySCF), and Psi4's DLPNO-CCSD(T) less its local MP2 in triple zeta, with its normal cut-offs, but for a tight one on pairs and looser ones on triples. The bases are jun-cc-pV(n+d)Z for H, B to F and Al to Cl, cc-pwCVnZ for the d block, and aug-cc-pwCVnZ less its highest diffuse shell for the heavier p block, with core potentials from Cu on. The d block's outer cores and the heavier p block's d shells are correlated, and other cores are frozen. On 14 small reactions of ours, the local approximation was 0.014 eV (0.6% of their mean size) from canonical CCSD(T) on average, and at most 0.04 eV (3%), and bound every complex a little too weakly.", "charges_and_bond_orders": "Charges, Wiberg's bond orders (both in intrinsic atomic orbitals) and frontier levels are ωB97M-V's in SMD. Atoms are numbered by their lines in that point's own structure, and angles are in degrees.", "free_energies": "A free energy adds to each method's energy the zero-point and thermal terms of a rigid rotor and harmonic oscillator, with Grimme's free-rotor entropy for soft modes, at 1 mol/L. Each state is the lowest arrangement that was found for it, with no symmetry number or entropy of conformers, so values are for one bond. Changes of conformer and of hydrogen bonds, the moves of protons away from an intermediate's centre or within the reactants' and products' complexes, and a metal's uptake of water are all taken to be fast.", "barriers_and_rates": "The barrier is the largest rise in free energy along the path, from the separate reactants, their complex, or any intermediate that is reached before that rise's top. B3LYP-D4, with estimated thermal terms, judges which minima off the path are so reached. But where such a minimum seemed deep enough to raise the barrier, and its way in lay within about 30 kJ/mol of that top, ωB97M-V at 25 °C settles it for all methods. Every method's barrier is along the path that is lowest by ωB97M-V, which needn't be its own lowest. Rates are Eyring's, with no tunnelling or recrossing. The continuum is that of pure water at 25 °C at every temperature, which is a rough stand-in for a hot or concentrated bath, and its own entropy is counted in the energy. Bringing molecules together costs a gas's entropy here, so a barrier from the separate reactants probably grows too fast with temperature, by roughly 15 kJ/mol in 100 K, and these rates give no reliable activation energy."}, "known_errors": "These calculations missed their check against measurements, in every method. On 31 measured rates of molecules in water, ωB97M-V's barriers are 13 kJ/mol (17%) off on average, which is over a hundredfold in rate. It orders 49 of 53 clearly different pairs of molecules' rates rightly, but its differences are about as far off as the measured ones are large. Against 19 etch rates of Si, Ge and their compounds, each taken as one site's barrier, it's 27 kJ/mol (30%) off, and orders only 16 of 21 clear pairs rightly, so it doesn't predict selectivities. Its 22 activation energies are 30 kJ/mol (51%) too low on average. No molecule tested an oxidation, fluoride's attack on Si, or any bond of Si or Ge but Si–O, and nothing tested HfO₂, ZrO₂, a low-k film or any III–V compound but AlN. For Si–Si and Si–H bonds, ωB97M-V's barriers are 4 kJ/mol (5%) off on average against five etch rates of silicon, in baths with no oxidant. In our oxidations by peroxides, ωB97M-V is on average 14 kJ/mol (about 12% of the barrier) above CCSD(T) at 100 highest saddles whose O–O is over 1.7 Å, by up to 49, but on average level with it at 292 shorter ones. So a barrier with a long O–O is probably too high, and its choice between two mechanisms with unlike O–O lengths is unreliable. The products' complex is the lowest oxidised form that was found, which may lie further steps beyond the last saddle. In our own tests, three new searches in place of the one, with an earlier and less thorough way of following them up, moved 102 barriers by 4 kJ/mol (6%) on average, 13 of them by over 10, and by at most 26. Converging and vibrating the structures again in a triple-zeta basis on every atom moved 21 smaller cases' barriers by 1.2 kJ/mol (1.4%) on average, and by at most 4. The forces leave out the grid's response. Adding it, on a finer grid, moved 34 structures' free energies by 0.3 kJ/mol on average (0.4% of a typical barrier), and by at most 3.", "separate_reactants": {"about": "The zero of every level is the cluster alone at 1 mol/L, and the etchant together with its waters at 1 mol/L, each in the continuum.", "cluster": {"centre": "Si2", "centre's_charge": 1.08, "centre's_neighbours": [{"atoms": "Si2–Si4", "group": "SiH₃, which leaves", "length_ang": 2.348, "bond_order": 0.96, "charge": 0.33}, {"atoms": "Si2–N1", "group": "NH₂", "length_ang": 1.729, "bond_order": 0.84, "charge": -1.05, "hydrogen_bonds_accepted": 0, "angle_from_the_leaving_atom": 107}, {"atoms": "Si2–N3", "group": "NH₂", "length_ang": 1.73, "bond_order": 0.84, "charge": -1.05, "hydrogen_bonds_accepted": 0, "angle_from_the_leaving_atom": 107}, {"atoms": "Si2–H7", "group": "H", "length_ang": 1.485, "bond_order": 0.91, "charge": -0.18, "angle_from_the_leaving_atom": 113}], "highest_filled_eV": -9.4, "lowest_empty_eV": 1.116}, "etchant_with_its_waters": {"molecules": "C₂H₄O₃ + 3 H₂O", "highest_filled_eV": -11.032}}, "mechanism": "oxidation in several steps", "lowest_path_found": [{"point": "the reactants' complex", "molecules": "C₂H₃O₃⁻ + Si₂H₉N₂⁺ + 3 H₂O", "free_energy_at_25_C_kJ_per_mol": {"ωB97M-V": 20.4, "PBE0-D3(BJ)": 18.5, "r²SCAN-D4": 13.0, "LC-ωPBE-D3(BJ)": 18.4, "ωB97M-V in C-PCM": 28.4}, "energy_without_thermal_terms_by_ωB97M-V_kJ_per_mol": -37.4, "centre": "Si2", "centre's_charge": 1.06, "centre's_neighbours": [{"atoms": "Si2–Si4", "group": "SiH₃, which leaves", "length_ang": 2.338, "bond_order": 0.97, "charge": 0.39}, {"atoms": "Si2–N1", "group": "NH₃", "length_ang": 1.854, "bond_order": 0.58, "charge": -0.79, "hydrogen_bonds_accepted": 0, "angle_from_the_leaving_atom": 108}, {"atoms": "Si2–N3", "group": "NH₂", "length_ang": 1.697, "bond_order": 0.95, "charge": -1.01, "hydrogen_bonds_accepted": 0, "angle_from_the_leaving_atom": 113}, {"atoms": "Si2–H15", "group": "H", "length_ang": 1.483, "bond_order": 0.91, "charge": -0.16, "angle_from_the_leaving_atom": 115}]}, {"point": "saddle 1", "what": "Between the two ends of its descents, Si2–O5 forms.", "unstable_mode_per_cm": "85i", "that_mode_mostly_changes": ["Si2–O5"], "free_energy_at_25_C_kJ_per_mol": {"ωB97M-V": 32.8, "PBE0-D3(BJ)": 32.2, "r²SCAN-D4": 26.0, "LC-ωPBE-D3(BJ)": 33.2, "ωB97M-V in C-PCM": 42.0}, "energy_without_thermal_terms_by_ωB97M-V_kJ_per_mol": -37.6, "centre": "Si2", "centre's_charge": 1.05, "centre's_neighbours": [{"atoms": "Si2–Si4", "group": "SiH₃, which leaves", "length_ang": 2.347, "bond_order": 0.95, "charge": 0.37}, {"atoms": "Si2–N1", "group": "NH₃", "length_ang": 1.865, "bond_order": 0.59, "charge": -0.77, "hydrogen_bonds_accepted": 0, "angle_from_the_leaving_atom": 115}, {"atoms": "Si2–N3", "group": "NH₂", "length_ang": 1.722, "bond_order": 0.88, "charge": -0.99, "hydrogen_bonds_accepted": 1, "angle_from_the_leaving_atom": 125}, {"atoms": "Si2–O5", "group": "O(O)", "length_ang": 2.356, "bond_order": 0.17, "charge": -0.53, "hydrogen_bonds_accepted": 2, "angle_from_the_leaving_atom": 84}, {"atoms": "Si2–H15", "group": "H", "length_ang": 1.5, "bond_order": 0.86, "charge": -0.21, "angle_from_the_leaving_atom": 104}]}, {"point": "intermediate 1", "what": "an adduct", "molecules": "Si₂C₂H₁₂N₂O₃ + 3 H₂O", "free_energy_at_25_C_kJ_per_mol": {"ωB97M-V": -16.8, "PBE0-D3(BJ)": -18.7, "r²SCAN-D4": -24.4, "LC-ωPBE-D3(BJ)": -17.7, "ωB97M-V in C-PCM": -10.8}, "energy_without_thermal_terms_by_ωB97M-V_kJ_per_mol": -85.5, "centre": "Si2", "centre's_charge": 1.1, "centre's_neighbours": [{"atoms": "Si2–Si4", "group": "SiH₃, which leaves", "length_ang": 2.356, "bond_order": 0.92, "charge": 0.31}, {"atoms": "Si2–N1", "group": "NH₃", "length_ang": 2.014, "bond_order": 0.43, "charge": -0.77, "hydrogen_bonds_accepted": 0, "angle_from_the_leaving_atom": 94}, {"atoms": "Si2–N3", "group": "NH₂", "length_ang": 1.75, "bond_order": 0.78, "charge": -1.0, "hydrogen_bonds_accepted": 1, "angle_from_the_leaving_atom": 120}, {"atoms": "Si2–O5", "group": "O(O)", "length_ang": 1.851, "bond_order": 0.47, "charge": -0.51, "hydrogen_bonds_accepted": 1, "angle_from_the_leaving_atom": 96}, {"atoms": "Si2–H15", "group": "H", "length_ang": 1.488, "bond_order": 0.85, "charge": -0.19, "angle_from_the_leaving_atom": 118}]}, {"point": "saddle 2", "what": "Between the two ends of its descents, Si2–O6 forms, Si4–O5 forms, Si2–Si4 breaks and O5–O6 breaks.", "unstable_mode_per_cm": "476i", "that_mode_mostly_changes": ["O5–O6", "Si4–O5"], "free_energy_at_25_C_kJ_per_mol": {"ωB97M-V": 12.3, "PBE0-D3(BJ)": -2.1, "r²SCAN-D4": -30.5, "LC-ωPBE-D3(BJ)": 28.4, "ωB97M-V in C-PCM": 20.6}, "energy_without_thermal_terms_by_ωB97M-V_kJ_per_mol": -56.5, "centre": "Si2", "centre's_charge": 1.22, "centre's_neighbours": [{"atoms": "Si2–Si4", "group": "SiH₃(O), which leaves", "length_ang": 2.456, "bond_order": 0.7, "charge": 0.36}, {"atoms": "Si2–N1", "group": "NH₃", "length_ang": 1.973, "bond_order": 0.45, "charge": -0.78, "hydrogen_bonds_accepted": 0, "angle_from_the_leaving_atom": 91}, {"atoms": "Si2–N3", "group": "NH₂", "length_ang": 1.742, "bond_order": 0.78, "charge": -1.0, "hydrogen_bonds_accepted": 1, "angle_from_the_leaving_atom": 128}, {"atoms": "Si2–O5", "group": "O(O)(Si)", "length_ang": 1.739, "bond_order": 0.6, "charge": -0.56, "hydrogen_bonds_accepted": 0, "angle_from_the_leaving_atom": 68}, {"atoms": "Si2–O6", "group": "O(C)(O)", "length_ang": 2.867, "bond_order": 0.06, "charge": -0.33, "hydrogen_bonds_accepted": 0, "angle_from_the_leaving_atom": 99}, {"atoms": "Si2–H15", "group": "H", "length_ang": 1.485, "bond_order": 0.86, "charge": -0.2, "angle_from_the_leaving_atom": 114}], "other_changing_bonds": [{"atoms": "Si4–O5", "length_ang": 2.432, "bond_order": 0.19}, {"atoms": "O5–O6", "length_ang": 1.642, "bond_order": 0.71}]}, {"point": "the products' complex", "molecules": "Si₂H₁₁N₂O₂⁺ + C₂H₃O₂⁻ + 2 H₂O", "free_energy_at_25_C_kJ_per_mol": {"ωB97M-V": -590.9, "PBE0-D3(BJ)": -570.8, "r²SCAN-D4": -585.5, "LC-ωPBE-D3(BJ)": -587.2, "ωB97M-V in C-PCM": -583.0}, "energy_without_thermal_terms_by_ωB97M-V_kJ_per_mol": -670.5, "centre": "Si2", "centre's_charge": 1.59, "centre's_neighbours": [{"atoms": "Si2–Si4", "group": "SiH₃(O), which leaves", "length_ang": 3.157, "bond_order": 0, "charge": 1.04}, {"atoms": "Si2–N1", "group": "NH₃", "length_ang": 1.983, "bond_order": 0.43, "charge": -0.76, "hydrogen_bonds_accepted": 0}, {"atoms": "Si2–N3", "group": "NH₃", "length_ang": 1.956, "bond_order": 0.46, "charge": -0.77, "hydrogen_bonds_accepted": 0}, {"atoms": "Si2–O5", "group": "O(Si)", "length_ang": 1.651, "bond_order": 0.69, "charge": -1.02, "hydrogen_bonds_accepted": 0}, {"atoms": "Si2–O10", "group": "OH", "length_ang": 1.647, "bond_order": 0.76, "charge": -0.9, "hydrogen_bonds_accepted": 1}, {"atoms": "Si2–H15", "group": "H", "length_ang": 1.477, "bond_order": 0.83, "charge": -0.22}]}], "barrier": {"at_25_C_kJ_per_mol": {"ωB97M-V": 32.8, "PBE0-D3(BJ)": 32.2, "r²SCAN-D4": 26.0, "LC-ωPBE-D3(BJ)": 46.1, "ωB97M-V in C-PCM": 42.0}, "range_over_the_methods_kJ_per_mol": 20.1, "that_range_as_percent_of_ωB97M-V's_barrier": 61, "by_ωB97M-V_it_runs": "from the separate reactants to saddle 1", "its_parts_by_ωB97M-V_kJ_per_mol": {"energy_in_a_vacuum": -23.6, "the_continuum": -13.9, "zero_point_energy": 16.1, "thermal_enthalpy": -2.0, "minus_T_times_entropy": 56.3}, "the_same_rise_by_the_structures'_B3LYP-D4_kJ_per_mol": 31.3}, "rates": [{"celsius": 25, "barrier_by_ωB97M-V_kJ_per_mol": 32.8, "log10_of_the_rate_per_second_with_1_mol_per_L_of_etchant": {"ωB97M-V": 7.1, "PBE0-D3(BJ)": 7.1, "r²SCAN-D4": 8.2, "LC-ωPBE-D3(BJ)": 4.7, "ωB97M-V in C-PCM": 5.4}, "log10_of_the_dilute_rate_constant_from_the_separate_reactants_by_ωB97M-V_L_per_mol_s": 7.1}, {"celsius": 80, "barrier_by_ωB97M-V_kJ_per_mol": 43.5, "log10_of_the_rate_per_second_with_1_mol_per_L_of_etchant": {"ωB97M-V": 6.4, "PBE0-D3(BJ)": 6.5, "r²SCAN-D4": 7.4, "LC-ωPBE-D3(BJ)": 6.0, "ωB97M-V in C-PCM": 5.1}}], "net_reaction": {"about": "That bond's reaction with the neutral reagent, between separate molecules in the continuum with no explicit water, each at 1 mol/L but for water, which is pure. The path's own products may differ from these, as by taking up water. Against eight measured equilibria, ωB97M-V's net reactions are 28 kJ/mol (109%) too favourable for the four in which HF replaces a borate's OH, and 6 (47%) off on average for the rest.", "smiles": "CC(=O)OO + N[SiH](N)[SiH3] >> CC(=O)O + N[SiH](N)O[SiH3]", "free_energy_at_25_C_kJ_per_mol": {"ωB97M-V": -547.9, "PBE0-D3(BJ)": -518.7, "r²SCAN-D4": -528.1, "LC-ωPBE-D3(BJ)": -536.7, "CCSD(T)": -554.4, "ωB97M-V in C-PCM": -547.5}, "energy_without_thermal_terms_by_ωB97M-V_kJ_per_mol": -558.0}, "starts_in_the_search": 7748, "series": ["Si–SiH₃, with H or NH₂ on the centre, in which what changes is the number of NH₂ groups on the centre", "SiH(NH₂)₂–SiH₃ with each etchant"], "structures_ang": {"the separate cluster": ["N 1.444 -0.838 0.785", "Si 0.416 -0.198 -0.449", "N -0.822 -1.169 -1.168", "Si -0.657 1.674 0.477", "H 2.154 -1.530 0.542", "H 1.065 -1.039 1.710", "H 1.329 0.157 -1.566", "H -0.563 -1.934 -1.792", "H -1.645 -1.427 -0.624", "H -1.557 1.269 1.593", "H 0.324 2.650 1.025", "H -1.489 2.384 -0.533"], "the reactants' complex": ["N -1.120 -1.359 1.050", "Si -1.577 0.357 1.584", "N -2.355 1.235 0.359", "Si 0.351 1.406 2.388", "O 0.413 0.555 -0.535", "O 1.834 0.388 -0.651", "C 2.279 -0.805 -0.274", "C 3.771 -0.915 -0.402", "O 1.553 -1.704 0.135", "O -2.674 -2.028 -1.241", "O -0.683 -0.735 -2.560", "O -0.035 3.014 -1.419", "H -1.766 -1.704 0.300", "H -0.160 -1.392 0.641", "H -2.593 0.048 2.619", "H -1.845 1.714 -0.381", "H -3.325 1.056 0.106", "H 1.527 0.506 2.310", "H 0.160 1.770 3.820", "H 0.608 2.658 1.636", "H -1.155 -2.037 1.820", "H 4.214 -0.018 -0.850", "H 4.009 -1.799 -1.012", "H 4.193 -1.074 0.603", "H -1.991 -1.584 -1.810", "H -2.659 -2.960 -1.505", "H -0.965 -0.060 -3.196", "H -0.249 -0.225 -1.807", "H 0.056 3.592 -0.647", "H 0.187 2.099 -1.077"], "saddle 1": ["N -1.147 -1.583 0.858", "Si -1.179 0.186 1.449", "N -2.172 1.167 0.440", "Si 0.783 0.897 2.522", "O 0.133 0.344 -0.502", "O 1.563 0.288 -0.394", "C 2.080 -0.942 -0.346", "C 3.577 -0.906 -0.280", "O 1.405 -1.961 -0.337", "O -3.125 -0.978 -1.339", "O -0.728 -0.821 -2.772", "O -0.126 2.749 -1.710", "H -1.904 -1.712 0.161", "H -0.258 -1.823 0.376", "H -2.133 -0.067 2.578", "H -1.763 1.818 -0.228", "H -3.001 1.569 0.877", "H 1.831 -0.157 2.529", "H 0.448 1.208 3.939", "H 1.329 2.126 1.895", "H -1.309 -2.256 1.616", "H 3.971 0.111 -0.389", "H 3.979 -1.557 -1.072", "H 3.887 -1.322 0.691", "H -2.365 -0.977 -1.966", "H -2.977 -0.160 -0.815", "H -0.735 -0.129 -3.450", "H -0.340 -0.387 -1.964", "H 0.257 3.401 -1.105", "H 0.018 1.874 -1.263"], "intermediate 1": ["N -2.664 0.211 0.753", "Si -0.732 -0.249 0.415", "N -0.444 1.411 -0.057", "Si -0.337 -0.919 2.639", "O 0.893 -0.837 -0.246", "O 2.030 -0.110 0.262", "C 2.968 -0.911 0.810", "C 4.108 -0.094 1.342", "O 2.869 -2.119 0.869", "O -3.605 0.611 -2.032", "O -1.056 1.324 -2.815", "O 0.927 -0.691 -3.029", "H -3.112 0.463 -0.148", "H -2.825 0.982 1.410", "H -1.244 -1.260 -0.548", "H 0.530 1.710 -0.073", "H -1.004 2.143 0.381", "H 1.054 -0.620 3.072", "H -0.544 -2.386 2.798", "H -1.257 -0.239 3.596", "H -3.182 -0.596 1.116", "H 5.054 -0.570 1.048", "H 4.045 -0.105 2.442", "H 4.074 0.944 0.988", "H -2.724 0.850 -2.414", "H -4.182 1.356 -2.252", "H -0.448 0.595 -3.070", "H -0.833 1.461 -1.856", "H 0.669 -1.568 -3.352", "H 0.971 -0.789 -2.049"], "saddle 2": ["N -2.242 0.036 1.994", "Si -0.371 -0.279 1.452", "N -0.228 1.375 0.924", "Si -1.046 -2.232 0.125", "O 0.963 -0.930 0.547", "O 2.431 -0.257 0.846", "C 3.060 0.106 -0.249", "C 4.416 0.703 0.047", "O 2.623 -0.011 -1.390", "O -3.702 0.450 -0.511", "O -1.443 1.487 -1.632", "O 0.381 -0.102 -3.029", "H -2.860 0.212 1.176", "H -2.331 0.841 2.626", "H 0.038 -0.601 2.843", "H -0.710 2.105 1.448", "H 0.713 1.693 0.697", "H -0.367 -3.480 0.559", "H -0.894 -2.093 -1.344", "H -2.505 -2.438 0.383", "H -2.631 -0.769 2.496", "H 4.418 1.740 -0.322", "H 5.173 0.137 -0.518", "H 4.657 0.687 1.116", "H -3.929 -0.411 -0.893", "H -2.917 0.765 -1.028", "H -0.858 0.914 -2.179", "H -0.996 1.497 -0.745", "H 1.121 -0.139 -2.384", "H 0.035 -1.007 -3.055"], "the products' complex": ["N 1.940 -0.983 -2.135", "Si 1.713 -0.023 -0.414", "N 1.527 0.869 1.316", "Si 2.020 2.723 -1.942", "O 2.322 1.349 -1.100", "O -1.618 -0.063 1.411", "C -1.361 -0.513 2.579", "C -2.548 -0.903 3.440", "O -0.192 -0.652 3.024", "O 0.102 -0.351 -0.507", "O -1.609 -1.438 -2.331", "O -3.557 -1.095 -0.268", "H 2.917 -0.962 -2.447", "H 1.675 -1.970 -2.058", "H 2.683 -0.961 0.185", "H 1.008 0.280 2.005", "H 2.444 1.089 1.716", "H 1.416 2.396 -3.258", "H 1.086 3.593 -1.184", "H 3.304 3.431 -2.148", "H 1.379 -0.590 -2.899", "H -3.046 -1.774 2.985", "H -3.281 -0.083 3.461", "H -2.242 -1.157 4.463", "H 1.016 1.757 1.258", "H -0.516 -0.182 0.276", "H -0.931 -1.029 -1.740", "H -1.733 -0.796 -3.047", "H -2.942 -0.715 0.402", "H -2.977 -1.247 -1.044"]}, "run_times": ["search by a learned potential (OrbMol-v2) plus a model of solvation (30 atoms): 928 s on 32 vCPUs (Intel Xeon).", "convergence of saddles, with the descents to their ends, by B3LYP-D4 in C-PCM water, in PySCF, 2 runs (30 atoms): 802 to 1,177 s each on 8 vCPUs (AMD EPYC, Intel Xeon).", "relaxation of the lowest candidates by B3LYP-D4 in C-PCM water, in PySCF, 3 runs (30 atoms): 538 to 571 s each on 8 vCPUs (Intel Xeon).", "vibrations by B3LYP-D4 in C-PCM water, in PySCF, 5 runs (30 atoms): 549 to 690 s each on 32 vCPUs (AMD EPYC).", "search by a learned potential (OrbMol-v2) plus a model of solvation, 3 runs (12 to 18 atoms): 71 to 634 s each on 16 vCPUs (AMD EPYC).", "relaxation of the lowest candidates by B3LYP-D4 in C-PCM water, in PySCF, 5 runs (8 to 18 atoms): 30 to 246 s each on 4 vCPUs (AMD EPYC).", "vibrations by B3LYP-D4 in C-PCM water, in PySCF, 4 runs (8 to 13 atoms): 50 to 215 s each on 4 vCPUs (AMD EPYC).", "vibrations by B3LYP-D4 in C-PCM water, in PySCF (18 atoms): 214 s on 16 vCPUs (AMD EPYC).", "search by a learned potential (OrbMol-v2) plus a model of solvation, 2 runs (8 to 9 atoms): 22 to 279 s each on 4 vCPUs (AMD EPYC).", "def2-TZVPD single points in PySCF, in four functionals in SMD water, and in ωB97M-V also in C-PCM and a vacuum, 5 runs (30 atoms): 586 to 828 s each on 8 vCPUs (AMD EPYC).", "def2-TZVPD single points in PySCF, in four functionals in SMD water, and in ωB97M-V also in C-PCM and a vacuum, 5 runs (8 to 18 atoms): 44 to 325 s each on 4 vCPUs (AMD EPYC, Intel Xeon)."]}